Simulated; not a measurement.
{"material": "amorphous SiO₂/largely crystalline HfO₂ with an oxide layer of 75% Ge and 25% Po", "family": "dipole layers between amorphous silica and largely crystalline hafnia", "design": {"dopant": "Po", "codopant": "Ge", "share": 75}, "added_cations_1e14_per_cm2": {"Ge": 5.44, "Po": 1.81}, "method": "Learned potentials made this structure. NEP89 quenched the two films, and PET-MAD relaxed them, and then, with every mass set to 25 u, melted the middle of the stack at 5000 K, held it at 3200 K for 4.5 ps, cooled it to 1400 K in 9 ps and then to 100 K, and relaxed it. r²SCAN at 500 eV (PAW, Γ point, dipole correction) then relaxed it for up to 12 steps, towards 0.12 eV/Å. Atoms tagged 0 stayed where the potentials put them, and those tagged 2 moved as one body. The undoped stacks' and crystalline oxides' values were calculated beforehand in the DFT code, with the same PAW files. A threshold shift is the vacuum step of a blank, which is the same stack with a layer of HfO₂, less this stack's.", "check_against_measurements": "This method missed its check: for six elements, differences between mean shifts were 0.32 V off, where 0.25 was allowed and predicting no change gives 0.44. That supports a large change's direction, and not its size. The other quantities are unchecked. No measured shift was compared for Ge. No measured shift was compared for Po.", "limits": "There is no silicon channel, gate metal or fixed charge, and the layer was put at the interface by hand. The potentials have no explicit long-range electrostatics. PET-MAD's energies favour large dipoles more than r²SCAN's do, so it probably exaggerates differences between layers. The slab's free faces can set its gap. The melt's height is fixed by an assumed volume for each oxide, which the added thickness mostly repeats.", "note": "This is one small glass. Its step scatters from glass to glass by 0.6 to 1.2 V, depending on the layer, so only the mean of many is a prediction. A state's shares are as the DFT code divides it among the atoms, and another division would give other shares.", "zero_of_the_shifts": "The blank only adds HfO₂ to HfO₂, which should shift nothing, yet its vacuum step lies 0.26 ± 0.05 V from that of the stack with no layer, for an unknown cause. So the zero of these shifts is unsure by about that much, and those from the blank were mostly more negative than the measured ones.", "threshold_shift_of_all_cells_V": {"mean": -0.609, "standard_error": 0.074, "cells": 126, "mean_from_the_stack_with_no_layer": -0.348}, "r2SCAN": {"vacuum_step_hafnia_less_silica_eV": -1.536, "slab_gap_eV": 3.842, "highest_filled_state_shares": {"O": 0.95, "Si": 0.01, "Hf": 0.04, "Po": 0.0, "Ge": 0.0}, "lowest_empty_state_shares": {"O": 0.48, "Si": 0.02, "Hf": 0.02, "Po": 0.36, "Ge": 0.12}, "threshold_shift_V": -0.467, "largest_force_left_eV_per_angstrom": 0.108, "dopants": {"Ge": {"effective_coordination_number": 4.08, "oxygen_bond_angstrom": 1.765, "share_of_its_oxygens_on_Si": 0.14, "share_of_its_oxygens_on_Hf": 0.77}, "Po": {"effective_coordination_number": 4.04, "oxygen_bond_angstrom": 2.121, "share_of_its_oxygens_on_Si": 0.89, "share_of_its_oxygens_on_Hf": 0.22}}, "Si_O_Si_bridges": 40, "oxygens_on_one_Si": 16, "O_O_bonds": 0}, "structure_from_the_learned_potentials": {"cell_angstrom": [10.5, 10.5, 30.0], "elements": "O O Si O Si Si Si O O O O Si O O O O O O O Si O Si O Si O Si Si O O Si O Si O O O O O Si O O Si O Si Si O O Si O O O O Si Si O O O Si O Si O O O O O O O O Si O Si Si O Hf O O Hf O Hf O O Hf O Hf O O O O O Hf Hf O O Hf O O O O Hf O O Hf O O O O O O O Hf Hf O O O O Hf O Hf O Hf Hf O O Hf Hf Hf O O Hf O O Hf O Hf O O O O Hf O Hf O O O O O O O Po O Ge O Po O Ge O O O O Ge Ge Ge Ge O O O O O O", "tags": "011100011011011010010101011011011011110001000101111110110001100010011101221111111222212112211211212112111122122121222221122211212222211122112121111111111111111111111111", "positions_angstrom": [[1.367, 3.552, 9.25], [1.538, 4.891, 11.572], [6.844, 4.939, 9.757], [4.677, 4.028, 11.86], [2.68, 0.043, 7.455], [1.785, 3.06, 7.753], [7.221, 2.867, 6.138], [5.932, 8.58, 12.835], [8.84, 8.822, 11.055], [1.906, 1.447, 7.686], [6.933, 0.344, 11.519], [4.412, 8.102, 12.457], [5.672, 4.278, 8.842], [3.266, 8.751, 13.403], [4.387, 6.502, 12.692], [3.459, 10.0, 8.801], [3.19, 3.051, 13.752], [0.466, 3.497, 6.828], [2.461, 7.602, 8.78], [2.418, 3.207, 15.151], [6.526, 1.433, 5.737], [4.461, 2.32, 16.922], [8.234, 2.994, 7.491], [8.072, 10.177, 10.564], [9.153, 5.465, 6.761], [5.434, 5.426, 12.128], [10.041, 3.556, 15.733], [6.089, 9.77, 6.971], [9.315, 0.746, 10.601], [6.169, 1.169, 12.661], [8.081, 5.749, 9.079], [10.439, 8.534, 10.896], [0.673, 0.771, 12.855], [5.876, 3.805, 6.351], [2.683, 4.598, 15.907], [0.149, 6.931, 10.866], [6.024, 5.972, 10.715], [1.39, 3.472, 10.84], [10.291, 7.312, 8.074], [7.688, 7.738, 7.549], [4.943, 3.433, 7.662], [5.452, 1.015, 16.726], [8.811, 6.591, 7.882], [9.366, 3.856, 6.608], [3.839, 0.305, 6.307], [3.948, 8.436, 10.936], [5.399, 0.698, 6.703], [2.616, 2.519, 11.234], [10.481, 2.868, 11.394], [6.714, 5.322, 13.15], [1.42, 6.844, 13.291], [0.564, 6.037, 12.168], [9.994, 1.419, 11.919], [5.242, 8.067, 8.761], [7.52, 3.812, 10.719], [9.691, 5.57, 12.86], [3.756, 8.474, 9.332], [8.5, 3.417, 5.219], [6.584, 8.789, 8.139], [4.633, 1.36, 12.229], [10.073, 2.523, 16.937], [1.533, 9.385, 7.158], [3.312, 3.668, 7.452], [7.314, 9.8, 9.187], [5.089, 6.278, 17.199], [0.505, 9.265, 9.551], [5.182, 1.82, 7.894], [1.669, 8.445, 13.388], [8.885, 1.491, 13.119], [3.794, 2.755, 12.305], [1.046, 8.33, 8.337], [0.922, 9.011, 12.07], [8.394, 9.659, 23.247], [4.896, 0.594, 24.774], [6.984, 8.002, 18.627], [3.196, 5.879, 17.289], [0.937, 6.877, 20.877], [6.855, 2.19, 15.375], [8.446, 4.391, 21.225], [7.813, 5.938, 16.758], [10.462, 2.37, 20.797], [10.142, 5.527, 22.965], [1.39, 4.408, 23.251], [3.144, 0.271, 22.962], [3.143, 5.518, 22.956], [1.011, 9.152, 14.694], [10.144, 0.276, 22.954], [4.802, 9.207, 17.847], [3.811, 2.416, 20.326], [6.644, 6.994, 24.347], [1.392, 0.593, 24.775], [6.748, 5.603, 19.546], [1.54, 10.497, 19.276], [1.39, 3.035, 24.725], [6.748, 8.626, 15.681], [2.9, 5.517, 19.184], [4.889, 3.036, 24.729], [8.773, 1.85, 18.275], [3.142, 2.992, 22.769], [8.52, 3.4, 15.094], [6.798, 7.511, 20.683], [8.391, 5.847, 24.781], [1.084, 4.238, 21.182], [5.677, 9.49, 20.715], [1.837, 1.864, 20.328], [2.984, 8.388, 19.728], [10.143, 8.25, 22.768], [6.643, 8.248, 22.764], [6.812, 3.553, 20.376], [10.144, 6.997, 24.353], [4.893, 5.845, 24.77], [4.873, 4.029, 21.063], [10.144, 3.0, 22.767], [8.746, 6.942, 20.844], [3.144, 6.992, 24.344], [3.143, 8.244, 22.76], [10.145, 1.743, 24.349], [6.645, 0.275, 22.957], [6.644, 1.741, 24.352], [6.562, 9.836, 17.248], [0.34, 8.74, 18.817], [8.395, 0.593, 24.775], [1.393, 9.658, 23.246], [3.144, 1.741, 24.353], [10.066, 5.344, 20.33], [5.718, 1.637, 20.576], [8.393, 8.288, 24.72], [3.004, 6.65, 20.764], [4.893, 8.286, 24.718], [8.395, 3.035, 24.722], [4.893, 4.404, 23.25], [6.644, 5.523, 22.959], [8.394, 4.41, 23.252], [5.414, 3.347, 16.065], [1.126, 9.721, 21.153], [8.239, 1.814, 20.744], [1.396, 8.287, 24.719], [4.895, 9.658, 23.246], [7.452, 0.196, 18.846], [10.142, 8.423, 20.631], [1.396, 5.846, 24.776], [8.237, 9.525, 21.108], [6.638, 2.996, 22.772], [10.211, 0.844, 19.374], [3.569, 0.428, 19.597], [7.241, 3.069, 18.505], [10.337, 5.127, 15.96], [10.07, 0.236, 14.553], [4.943, 6.938, 20.991], [7.001, 9.185, 14.086], [6.552, 2.612, 13.332], [8.253, 4.057, 12.68], [1.494, 10.236, 17.235], [6.626, 6.356, 17.952], [4.136, 2.856, 18.422], [2.134, 7.425, 16.836], [3.041, 2.07, 16.146], [8.004, 0.86, 16.446], [9.508, 6.311, 16.925], [4.372, 9.392, 19.48], [7.088, 0.419, 20.574], [0.9, 8.608, 17.062], [10.084, 6.118, 18.532], [0.811, 3.043, 14.801], [9.883, 3.48, 19.337], [6.357, 0.381, 14.115], [8.732, 9.297, 13.789], [9.872, 7.961, 16.423]]}, "structure_after_r2SCAN": {"cell_angstrom": [10.5, 10.5, 30.0], "elements": "O O Si O Si Si Si O O O O Si O O O O O O O Si O Si O Si O Si Si O O Si O Si O O O O O Si O O Si O Si Si O O Si O O O O Si Si O O O Si O Si O O O O O O O O Si O Si Si O Hf O O Hf O Hf O O Hf O Hf O O O O O Hf Hf O O Hf O O O O Hf O O Hf O O O O O O O Hf Hf O O O O Hf O Hf O Hf Hf O O Hf Hf Hf O O Hf O O Hf O Hf O O O O Hf O Hf O O O O O O O Po O Ge O Po O Ge O O O O Ge Ge Ge Ge O O O O O O", "tags": "011100011011011010010101011011011011110001000101111110110001100010011101221111111222212112211211212112111122122121222221122211212222211122112121111111111111111111111111", "positions_angstrom": [[1.367, 3.552, 9.25], [1.423, 4.882, 11.584], [6.844, 4.929, 9.778], [4.559, 3.969, 11.917], [2.68, 0.043, 7.455], [1.785, 3.06, 7.753], [7.221, 2.867, 6.138], [5.809, 8.508, 12.869], [8.8, 8.839, 11.073], [1.906, 1.447, 7.686], [6.82, 0.299, 11.558], [4.287, 8.058, 12.468], [5.672, 4.278, 8.842], [3.14, 8.683, 13.431], [4.236, 6.455, 12.647], [3.459, 10.0, 8.801], [2.98, 3.014, 13.8], [0.466, 3.497, 6.828], [2.461, 7.602, 8.78], [2.194, 3.09, 15.207], [6.526, 1.433, 5.737], [4.206, 2.167, 16.975], [8.234, 2.994, 7.491], [7.991, 10.173, 10.597], [9.153, 5.465, 6.761], [5.318, 5.38, 12.143], [9.81, 3.43, 15.838], [6.089, 9.77, 6.971], [9.2, 0.767, 10.604], [6.028, 1.112, 12.704], [8.081, 5.749, 9.079], [10.395, 8.535, 10.884], [0.525, 0.745, 12.849], [5.876, 3.805, 6.351], [2.414, 4.453, 16.021], [0.06, 6.928, 10.872], [5.972, 5.912, 10.748], [1.295, 3.468, 10.841], [10.291, 7.312, 8.074], [7.688, 7.738, 7.549], [4.943, 3.433, 7.662], [5.2, 0.867, 16.792], [8.811, 6.591, 7.882], [9.366, 3.856, 6.608], [3.839, 0.305, 6.307], [3.899, 8.446, 10.941], [5.399, 0.698, 6.703], [2.484, 2.488, 11.28], [10.372, 2.876, 11.365], [6.558, 5.282, 13.205], [1.243, 6.82, 13.325], [0.424, 6.012, 12.175], [9.875, 1.444, 11.918], [5.242, 8.067, 8.761], [7.514, 3.817, 10.765], [9.544, 5.502, 12.81], [3.756, 8.474, 9.332], [8.5, 3.417, 5.219], [6.584, 8.789, 8.139], [4.487, 1.316, 12.292], [9.821, 2.412, 17.052], [1.533, 9.385, 7.158], [3.312, 3.668, 7.452], [7.314, 9.8, 9.187], [4.784, 6.101, 17.336], [0.505, 9.265, 9.551], [5.182, 1.82, 7.894], [1.537, 8.413, 13.412], [8.762, 1.544, 13.099], [3.645, 2.715, 12.37], [1.046, 8.33, 8.337], [0.861, 9.002, 12.07], [8.031, 9.457, 23.385], [4.533, 0.393, 24.912], [6.674, 7.831, 18.73], [2.892, 5.72, 17.431], [0.592, 6.696, 21.002], [6.634, 2.083, 15.453], [8.105, 4.19, 21.358], [7.52, 5.789, 16.86], [10.12, 2.21, 20.934], [9.778, 5.325, 23.103], [1.026, 4.206, 23.389], [2.781, 0.069, 23.1], [2.779, 5.316, 23.094], [0.829, 9.137, 14.686], [9.781, 0.074, 23.092], [4.517, 9.057, 17.899], [3.479, 2.262, 20.381], [6.28, 6.792, 24.485], [1.028, 0.391, 24.913], [6.43, 5.42, 19.657], [1.208, 10.342, 19.435], [1.026, 2.833, 24.863], [6.568, 8.534, 15.72], [2.58, 5.366, 19.326], [4.525, 2.835, 24.867], [8.486, 1.708, 18.37], [2.778, 2.791, 22.907], [8.309, 3.266, 15.167], [6.451, 7.341, 20.81], [8.028, 5.645, 24.919], [0.699, 4.044, 21.314], [5.352, 9.307, 20.772], [1.512, 1.692, 20.464], [2.677, 8.249, 19.846], [9.779, 8.048, 22.906], [6.279, 8.046, 22.902], [6.481, 3.364, 20.488], [9.78, 6.795, 24.491], [4.53, 5.643, 24.908], [4.53, 3.824, 21.175], [9.781, 2.798, 22.905], [8.399, 6.759, 20.97], [2.78, 6.79, 24.482], [2.78, 8.042, 22.898], [9.781, 1.541, 24.487], [6.281, 0.074, 23.095], [6.281, 1.539, 24.49], [6.287, 9.686, 17.321], [0.001, 8.576, 18.966], [8.031, 0.391, 24.913], [1.03, 9.456, 23.384], [2.78, 1.54, 24.491], [9.703, 5.172, 20.448], [5.389, 1.451, 20.646], [8.029, 8.087, 24.858], [2.671, 6.52, 20.899], [4.529, 8.084, 24.856], [8.032, 2.833, 24.861], [4.529, 4.202, 23.388], [6.281, 5.321, 23.097], [8.03, 4.208, 23.39], [5.16, 3.201, 16.127], [0.775, 9.548, 21.288], [7.896, 1.634, 20.87], [1.032, 8.085, 24.857], [4.531, 9.456, 23.384], [7.16, 0.032, 18.925], [9.796, 8.241, 20.779], [1.032, 5.644, 24.914], [7.878, 9.346, 21.232], [6.275, 2.794, 22.91], [9.886, 0.696, 19.494], [3.245, 0.28, 19.644], [6.928, 2.883, 18.612], [10.066, 5.01, 16.049], [9.943, 0.188, 14.529], [4.613, 6.736, 21.144], [6.85, 9.111, 14.14], [6.401, 2.541, 13.398], [8.091, 4.014, 12.767], [1.145, 10.087, 17.372], [6.331, 6.186, 18.069], [3.838, 2.694, 18.471], [1.828, 7.277, 17.003], [2.807, 1.913, 16.156], [7.757, 0.74, 16.516], [9.215, 6.174, 17.026], [4.058, 9.25, 19.524], [6.761, 0.236, 20.65], [0.588, 8.446, 17.25], [9.755, 5.965, 18.645], [0.574, 2.909, 14.89], [9.533, 3.31, 19.461], [6.197, 0.3, 14.15], [8.568, 9.296, 13.821], [9.601, 7.821, 16.509]]}, "run_times": ["melt and quench of 2 cells with the learned potential PET-MAD, 64 runs (168 atoms): 3,401 to 5,595 s each on 4 vCPUs (AMD EPYC, Intel Xeon).", "r²SCAN relaxation, 128 runs (168 atoms): 415 to 2,333 s each on 16 vCPUs (AMD EPYC, Intel Xeon).", "HSE06 single point, 4 runs (168 atoms): 967 to 1,011 s each on 16 vCPUs (AMD EPYC)."]}